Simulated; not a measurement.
{"formula": "HgSb4S8", "space_group": "C2/c", "property": "a calculation that gave no result", "of": "relaxed structure and ground state", "method": {"name": "r²SCAN", "program": "ABINIT 10.8.3", "in_general": "The crystal is relaxed with density functional theory in ABINIT, a plane-wave PAW code, using r²SCAN, a meta-GGA functional, with spin. DFT starts from a learned potential's guess (PET-MAD or PET-OMat) where that lies near the starting structure, and from the starting structure too where the guess goes far. A few collinear magnetic orders are tried wherever a moment survives, and the relaxation keeps the starting symmetry unless such an order lowers it. All this is at 0 K, for perfectly ordered crystals, without zero-point energy, spin–orbit coupling, a Hubbard U or long-range dispersion forces. ABINIT's PAW files are the JTH set, which was made with PBE."}, "notes": ["Its times may leave out other runs that it had begun."], "structure": {"relaxed_in": null, "starting_structure": "a measured one from the Crystallography Open Database", "before_relaxation": {"space_group": "C2/c", "cell": {"a": 21.426, "b": 3.995, "c": 30.154, "beta": 104.26}, "sites": [["Hg", "4a", 0, 0, 0], ["Hg", "4e", 0, 0.4966, 0.25], ["Sb", "8f", 0.0747, 0.062, 0.8695], ["Sb", "8f", 0.0751, 0.4411, 0.1194], ["Sb", "8f", 0.2133, 0.435, 0.0423], ["Sb", "8f", 0.2137, 0.1015, 0.7917], ["S", "8f", 0.0394, 0.0128, 0.6727], ["S", "8f", 0.0387, 0.4879, 0.4226], ["S", "8f", 0.0936, 0.0013, 0.5595], ["S", "8f", 0.0937, 0.4915, 0.3101], ["S", "8f", 0.1814, 0.4673, 0.2278], ["S", "8f", 0.1817, 0.0138, 0.978], ["S", "8f", 0.2224, 0.0226, 0.6487], ["S", "8f", 0.2219, 0.4866, 0.8986]]}}, "notes_on_the_results": {"notes": ["Our own script stopped ABINIT's run of band energies, because its log had been silent for 30 minutes. But ABINIT logs only the first k-point of such a run, so it was probably still working. That is listed as an error, though the stop was ours."]}, "run_times": {"this_calculation": ["The learned potential PET-MAD, first guess at the structure, which DFT may not use (52 atoms): 16 s on 4 vCPUs (Intel Xeon).", "ABINIT, r²SCAN single point, 2 runs (52 atoms, 12 k-points, spin-polarised, light settings): 64 to 79 min each on 16 vCPUs.", "The learned potential PET-OMat, finite-difference Hessian to precondition DFT's relaxation, 4 runs (52 atoms): 14 to 16 s each on 4 vCPUs (Intel Xeon), summing to 60 s.", "ABINIT, r²SCAN relaxation, unfinished (52 atoms, 12 k-points): 8.0 h on 16 vCPUs (AMD EPYC).", "ABINIT, r²SCAN relaxation, 3 runs (52 atoms): from 2.5 h (12 k-points, 3 steps) to 4.9 h (12 k-points, 5 steps) on 16 vCPUs (AMD EPYC), summing to 11 h.", "ABINIT, r²SCAN single point with band energies, unfinished, 2 runs (52 atoms): 69 min (12 k-points) and 85 min (20 k-points) on 16 vCPUs (AMD EPYC).", "Together these used 375 vCPU-hours."]}}